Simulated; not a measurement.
{"formula": "C18H16N2S2", "space_group": "P2_1/c", "property": "relaxed structure and formation energy", "method": {"name": "r²SCAN+rVV10", "program": "dft", "known_error": "On molecular and organic crystals with hydrogen in our tests, none with a Hubbard U, it put 14 formation energies 0.1 eV per atom below their measured enthalpies, and made volumes 5% too small, on average. Its competing phases and elements may have used any of our builds. Put on one zero, their energies agreed within 0.13 meV per atom in nine of ten, but about one magnetic run in fifty ended in another state."}, "notes": ["The hull is built from a list of measured and predicted phases of these elements, in the same method. Most of those were relaxed by a learned potential and then loosely by DFT, which in a few left the potential's cell as it was.", "The formation energy leaves out zero-point energy, which matters with so much hydrogen.", "The cohesive energy is relative to free atoms, and not to free molecules.", "An organic compound can lie far above the hull and still keep, since its bonds change only over high barriers.", "The groups are judged by their atoms' distances, and leave out bonds to metals.", "A label such as C1 counts that element's sites, in the structure's order.", "The formation energy is relative to graphite, H₂ molecules, N₂ molecules and orthorhombic S₈.", "Our list of phases has no other structure of this formula, so none was compared.", "In a crystal of molecules, the gap in r²SCAN+rVV10 was typically 35 to 45% narrower than by G₀W₀ in our tests."], "structure": {"cell": {"a": 6.984, "b": 6.022, "c": 17.386, "beta": 93.03}, "sites": [["C", "4e", 0.0193, 0.1291, 0.3543], ["C", "4e", 0.092, 0.5836, 0.869], ["C", "4e", 0.1125, 0.2655, 0.3038], ["C", "4e", 0.259, 0.6444, 0.8331], ["C", "4e", 0.2531, 0.1673, 0.5642], ["C", "4e", 0.3419, 0.4939, 0.7845], ["C", "4e", 0.3784, 0.1595, 0.0307], ["C", "4e", 0.4244, 0.5351, 0.5711], ["C", "4e", 0.4549, 0.1921, 0.9591], ["H", "4e", 0.0563, 0.0692, 0.7919], ["H", "4e", 0.1051, 0.6914, 0.1182], ["H", "4e", 0.2494, 0.0173, 0.529], ["H", "4e", 0.3023, 0.1276, 0.6234], ["H", "4e", 0.3226, 0.693, 0.3425], ["H", "4e", 0.3669, 0.5619, 0.6272], ["H", "4e", 0.4192, 0.1581, 0.4269], ["H", "4e", 0.473, 0.5405, 0.7574], ["N", "4e", 0.2706, 0.2087, 0.2685], ["S", "4e", 0.0099, 0.2243, 0.07]], "relaxed_in": "r²SCAN+rVV10", "before_relaxation": {"source": "a measured one from the Crystallography Open Database", "space_group": "P2_1/c", "cell": {"a": 7.145, "b": 6.167, "c": 17.954, "beta": 90.39}, "sites": [["C", "4e", 0.0215, 0.1175, 0.3532], ["C", "4e", 0.0897, 0.5876, 0.8692], ["C", "4e", 0.1161, 0.2463, 0.304], ["C", "4e", 0.254, 0.6478, 0.8344], ["C", "4e", 0.2555, 0.1735, 0.5647], ["C", "4e", 0.3414, 0.5057, 0.787], ["C", "4e", 0.3805, 0.1557, 0.0308], ["C", "4e", 0.429, 0.53, 0.5697], ["C", "4e", 0.4517, 0.1822, 0.9603], ["H", "4e", 0.066, 0.1178, 0.7935], ["H", "4e", 0.0875, 0.6672, 0.1245], ["H", "4e", 0.2588, 0.043, 0.5345], ["H", "4e", 0.3003, 0.1373, 0.6143], ["H", "4e", 0.3052, 0.7158, 0.343], ["H", "4e", 0.3801, 0.5526, 0.6169], ["H", "4e", 0.419, 0.1961, 0.4325], ["H", "4e", 0.4533, 0.5486, 0.7654], ["N", "4e", 0.274, 0.1917, 0.2704], ["S", "4e", 0.0165, 0.226, 0.0697]]}}, "values": {"formation_energy_eV_per_atom": 0.012, "energy_above_hull_meV_per_atom": 191, "cohesive_energy_eV_per_atom": 5.04, "band_gap_eV": 3.41, "gap_is_direct": false, "least_direct_gap_eV": 3.47, "density_g_per_cm3": 1.48, "volume_Å3_per_atom": 9.61, "magnetic_order": "none", "covalent_groups_of_non_metals_per_formula_unit": {"C18H16N2S2": 1}, "dimensions_of_bonding": 0, "is_polar": false, "nearest_neighbours_Å": {"C–H": 1.08, "C–N": 1.34, "C–C": 1.39, "C–S": 1.75}, "neighbours": {"C1, C4, C8 and C9": "1 H at 1.08 to 1.09 Å and 2 C at 1.39 to 1.40 Å (C–C–C 119 to 121°)", "C2": "2 C at 1.40 Å (117° apart) and 1 S at 1.75 Å", "C3 and C6": "1 H at 1.09 Å, 1 N at 1.34 Å and 1 C at 1.39 Å (N–C–C 124°)", "C5": "2 H at 1.09 Å (110° apart), 1 C at 1.50 Å and 1 S at 1.83 Å (C–C–S 110°)", "C7": "3 C (1 at 1.39, 1 at 1.40 and 1 at 1.50 Å)", "H1, H2, H3, H4, H5, H6, H7 and H8": "1 C at 1.08 to 1.09 Å", "N": "2 C at 1.34 Å (116° apart)", "S": "2 C at 1.75 and 1.83 Å (102° apart)"}, "lowest_mixture_of_other_formulas": [{"formula": "C", "share_of_atoms": 0.421}, {"formula": "CH4", "space_group": "I-43m", "share_of_atoms": 0.263, "formation_energy_eV_per_atom": -0.258, "structure_is_from": "the Materials Project"}, {"formula": "(NH4)2S", "space_group": "Fm-3m", "share_of_atoms": 0.217, "formation_energy_eV_per_atom": -0.377, "structure_is_from": "OQMD"}, {"formula": "(NH4)2S5", "space_group": "P2_1/c", "share_of_atoms": 0.099, "formation_energy_eV_per_atom": -0.3, "structure_is_from": "the Materials Project"}], "energy_above_that_mixture_meV_per_atom": 191}, "measured": ["Measured at 298 K: a = 7.145 Å, b = 6.167 Å, c = 17.954 Å and β = 90.39° (Moon and Park, Acta Crystallographica E, 2008; COD 2218770). The relaxed volume is 7.7% smaller. In the measured cell, the relaxed fractional coordinates put every atom but H within 0.13 Å of its measured place, and every H within 0.31 Å. A measured place of H is often rough, above all where it was found with X-rays, which hardly see H and put it too near the atom that it is bonded to."], "notes_on_the_results": {"notes": ["DFT reaches this structure both by itself and after a learned potential has taken the relaxation's first steps. No distortion of lower symmetry was looked for, except any that an order of spins or orbitals brings, so the crystal may be unstable against one.", "Its volume ends 8% smaller than in the measured structure from which it began. The calculation leaves out thermal and zero-point expansion.", "The strongest bonds, judged by their lengths, form separate C₁₈H₁₆N₂S₂ groups, and the shortest contact between those is H–H at 2.35 Å. Between atoms other than H it is C–C at 3.38 Å.", "No moments survive from a start with parallel spins.", "The band gap is indirect, from the zone-boundary point k = (0.5, 0.5, 0) to a point near k = (0, 0.42, 0). The least direct gap lies at the zone-boundary point k = (0.5, 0.5, 0). Here k is in the reciprocal axes of the conventional cell."]}, "run_times": {"relaxation_and_ground_state": ["The learned potential PET-MAD, first guess at the structure, which DFT may not use (76 atoms): 59 s on 4 vCPUs (AMD EPYC).", "r²SCAN+rVV10 single point, 2 runs (76 atoms, 12 k-points, spin-polarised): 13 to 14 s each on 16 vCPUs (AMD EPYC).", "r²SCAN+rVV10 relaxation, 5 runs (76 atoms): from 11 s (18 k-points, 2 steps) to 42 s (60 k-points, 2 steps) on 16 vCPUs, summing to 1.9 min.", "r²SCAN+rVV10 single point with band energies, 3 runs (76 atoms, 18 k-points): from 16 s (bands at 27 k-points) to 27 s (bands at 42 k-points) on 16 vCPUs, summing to 65 s.", "Together these used 59 vCPU-minutes."]}}